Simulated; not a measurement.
{"what": "the O 1s XPS line, atom by atom", "series": ["the O 1s line in this stack, by the atom's bonds and depth, with typical atoms of the commonest and the most unlike bondings", "the O 1s line of a film, from that of the bixbyite In₂O₃ beside it, by the film", "the O 1s line of O in each bonding at an interface, from that of the bixbyite In₂O₃ there, by the stack"], "stack": "amorphous Al₂O₃ on bixbyite In₂O₃(001)", "model": "The clean cell has 230 atoms and is 10.2 × 10.2 Å in the plane. It repeats 15 Å of bixbyite In₂O₃ and 12 Å of amorphous Al₂O₃, with no vacuum. The periodic stack has 15 Å of bixbyite In₂O₃(001), at its own lattice, and 12 Å of amorphous Al₂O₃, with two abrupt interfaces and no hydrogen. The glass was melted and quenched between the crystal's faces, with springs to keep the crystal whole, on the learned potential NEP89, and then annealed on the learned potential PET-MAD, while a restraint kept the layers from polarising along the normal. This one was chosen from 8 that r²SCAN relaxed, by their energies, gaps, built-in fields and odd coordinations. r²SCAN aged it by keeping whichever of 140 local disturbances lowered it, and relaxed its atoms and its period. It is one model of many possible local structures. The disorder of so small a cell leaves a built-in field of about 0.5 V/nm in the film, in HSE06, which shifts its levels with depth.", "method": "XPS binding energies by ΔSCF in VASP 6.6.1, with plane waves to 420 eV and PAW potentials, in the screened hybrid HSE06, the meta-GGA r²SCAN and the GGA PBEsol, each self-consistent. A binding energy is the total energy with one core electron taken from one atom, less the ground state's, with the atoms held. The valence electrons relax about the hole. The hole is spherical and has no spin, and the other core electrons are frozen, so there are no multiplets, spin–orbit splittings, satellites or widths. The structures were relaxed beforehand in our DFT code's HSE06. The runs have the one k-point (¼, ¼, ¼). The electron leaves the cell, and the hole's periodic images are removed by this study's own solution of Komsa and Pasquarello's model, with the layers' calculated optical permittivities. That leaves a lone hole at its nearest interface, with the thick layer on each side going on for ever, and with any layer of under 8.5 Å between them as it is. No layer has free carriers. The PAW files are Al_GW, In_d and O. VASP's warning from BRMIX comes once, as a charged cell's run starts from neutral atoms' densities, and is harmless there. Where mixing didn't settle, a run went on by direct minimisation, and any error from FEXCP is that first try's.", "known_errors": "Against measurements, this study's HSE06 values (r²SCAN's at metals) were off on average by 0.32 eV (28.4%) in 55 shifts of atoms at interfaces or defects (with the right sign in 50 of the 51 of 0.3 eV or more), 0.33 eV (12.1%) in 16 shifts between layers (with the right sign in 16 of the 16 of 0.3 eV or more) and 0.42 eV (42% of a typical shift of 1 eV) in 38 lines counted from another element's or from a metal's Fermi level. Our marks are 25% with nine right signs in ten for each of the first two groups, and 0.5 eV for the third. By those, the first misses. Without GeO₂'s values, whose miss led us to change Ge's PAW file, the first group was 0.29 eV (26.6%) off, and the first misses. 49 more measured values have no calculated one. A measured peak's assignment to a bonding is itself often inferred, and some were measured on another shell, as Ga's and Ge's 3d. Of the shifts in the first two groups, O's 12 were 0.50 eV (32.1%) off. As a test of the frozen core, HSE06's shifts between gas molecules were set against all-electron ΔSCF in PySCF: O 1s was, on average over 15 shifts, 0.02 eV (1%) off. In r²SCAN, a cell of twice the area moved six shifts in three clean stacks by up to 0.04 eV (4% of a shift of 1 eV), and a 4 × 4 mesh of k-points by up to 0.01. A shift between two layers includes this model's interface dipole. Its error can only be judged from the band offsets, which have the functional's own error too.", "conventions": "A shift is positive where the binding energy is higher, and counts from a layer's mean line in the clean stack: O 1s from that of the bixbyite In₂O₃. A mean line is that of the layer's regular inner atoms, with their mean initial state and the mean screening of up to three of them. A shift's initial-state part is that of the core's Kohn–Sham level in the ground state, and its final-state part is the rest, which comes from how the hole is screened. Each binding energy is calculated as a difference from the same line in a gas, and put on an absolute scale by the measured O 1s at 539.9 eV in H₂O (as given in Huang, J. Chem. Theory Comput., 20, 7990, 2024). A shift uses no measured value. The valence edge of bixbyite In₂O₃ is its bulk's, at the layer's middle in the clean stack, in each functional's own bands, and a crystal's includes spin–orbit coupling. Its distance from this cell's last filled level is our DFT code's, with r²SCAN's for PBEsol. A measurement from the Fermi level is higher by that level's height over the edge. An IAO charge is an atom's charge in our DFT code's intrinsic atomic orbitals, in HSE06, without the hole. Atoms keep their numbers in the clean stack. A depth counts from the plane that divides two layers, which an interface's own atoms can lie on either side of. Interface 1 is bixbyite In₂O₃(001) under amorphous Al₂O₃. Interface 2 is bixbyite In₂O₃(001) over amorphous Al₂O₃.", "mean_lines": [{"line": "O 1s", "layer": "bixbyite In₂O₃", "inner_atoms": 36, "of_which_a_hole_counts_in_the_mean": 3, "shift_eV": "the zero", "O 1s binding energy from the valence edge of bixbyite In₂O₃, eV": {"HSE06": 527.18, "r²SCAN": 527.84, "PBEsol": 528.2}, "standard_deviation_of_their_initial_state_shifts_in_PBEsol_eV": 0.05, "slope_of_the_layer's_initial_state_shifts_along_z_in_PBEsol_eV_per_nm": -0.09, "part of the line that is screening by the other layers, in the continuum model, eV": 0.02}, {"line": "O 1s", "layer": "amorphous Al₂O₃", "inner_atoms": 31, "of_which_a_hole_counts_in_the_mean": 3, "shift_eV": {"HSE06": 1.03, "r²SCAN": 1.11, "PBEsol": 1.05}, "O 1s binding energy from the valence edge of bixbyite In₂O₃, eV": {"HSE06": 528.22, "r²SCAN": 528.95, "PBEsol": 529.25}, "standard_deviation_of_their_initial_state_shifts_in_PBEsol_eV": 0.43, "slope_of_the_layer's_initial_state_shifts_along_z_in_PBEsol_eV_per_nm": -0.27, "part of the line that is screening by the other layers, in the continuum model, eV": -0.06}], "atoms_with_a_hole": [{"atom": "O51", "place": "7.5 Å into the bixbyite In₂O₃ from interface 1", "bonds_angstrom": {"In31": 2.13, "In20": 2.182, "In23": 2.207, "In28": 2.228}, "iao_charge": -0.81, "O 1s shift, eV": {"HSE06": 0.0, "r²SCAN": 0.0, "PBEsol": 0.0}, "parts_of_PBEsol's_shift_eV": {"initial_state": 0.0, "final_state": 0.0}}, {"atom": "O50", "place": "7.5 Å into the bixbyite In₂O₃ from interface 1", "bonds_angstrom": {"In31": 2.135, "In18": 2.18, "In19": 2.195, "In27": 2.236}, "iao_charge": -0.82, "O 1s shift, eV": {"HSE06": -0.07, "r²SCAN": -0.06, "PBEsol": -0.06}, "parts_of_PBEsol's_shift_eV": {"initial_state": -0.06, "final_state": 0.0}}, {"atom": "O52", "place": "7.4 Å into the bixbyite In₂O₃ from interface 1", "bonds_angstrom": {"In32": 2.118, "In22": 2.19, "In30": 2.212, "In17": 2.216}, "iao_charge": -0.81, "O 1s shift, eV": {"HSE06": 0.04, "r²SCAN": 0.04, "PBEsol": 0.04}, "parts_of_PBEsol's_shift_eV": {"initial_state": 0.04, "final_state": 0.0}}, {"atom": "O98", "place": "2.4 Å into the bixbyite In₂O₃ from interface 1", "bonds_angstrom": {"In47": 2.114, "In38": 2.175, "In33": 2.18, "In43": 2.262}, "iao_charge": -0.82, "O 1s shift, eV": {"HSE06": 0.02, "r²SCAN": 0.03, "PBEsol": 0.04}, "parts_of_PBEsol's_shift_eV": {"initial_state": -0.04, "final_state": 0.08}}, {"atom": "O114", "place": "at interface 1", "bonds_angstrom": {"Al143": 1.926, "Al147": 1.978, "In43": 2.144, "In48": 2.169}, "iao_charge": -0.83, "O 1s shift, eV": {"HSE06": 0.63, "r²SCAN": 0.64, "PBEsol": 0.63}, "parts_of_PBEsol's_shift_eV": {"initial_state": -0.01, "final_state": 0.64}}, {"atom": "O216", "place": "0.2 Å into the amorphous Al₂O₃ from interface 1", "bonds_angstrom": {"Al127": 1.73, "In44": 2.161, "In47": 2.231}, "bond_angles_degrees": [91, 101, 161], "iao_charge": -0.88, "O 1s shift, eV": {"HSE06": -0.25, "r²SCAN": -0.21, "PBEsol": -0.21}, "parts_of_PBEsol's_shift_eV": {"initial_state": -0.79, "final_state": 0.58}}, {"atom": "O117", "place": "0.2 Å into the amorphous Al₂O₃ from interface 1", "bonds_angstrom": {"Al156": 1.804, "Al121": 1.928, "In42": 2.199}, "bond_angles_degrees": [90, 96, 173], "iao_charge": -0.89, "O 1s shift, eV": {"HSE06": 0.15, "r²SCAN": 0.2, "PBEsol": 0.15}, "parts_of_PBEsol's_shift_eV": {"initial_state": -0.57, "final_state": 0.72}}, {"atom": "O225", "place": "4.4 Å into the amorphous Al₂O₃ from interface 1", "bonds_angstrom": {"Al159": 1.792, "Al135": 1.844, "Al164": 1.874}, "bond_angles_degrees": [105, 114, 136], "iao_charge": -0.87, "O 1s shift, eV": {"HSE06": 1.61, "r²SCAN": 1.68, "PBEsol": 1.57}, "parts_of_PBEsol's_shift_eV": {"initial_state": 0.19, "final_state": 1.38}}, {"atom": "O201", "place": "4.6 Å into the amorphous Al₂O₃ from interface 1", "bonds_angstrom": {"Al161": 1.791, "Al134": 1.819, "Al125": 1.822}, "bond_angles_degrees": [100, 102, 154], "iao_charge": -0.91, "O 1s shift, eV": {"HSE06": 0.66, "r²SCAN": 0.74, "PBEsol": 0.7}, "parts_of_PBEsol's_shift_eV": {"initial_state": -0.8, "final_state": 1.5}}, {"atom": "O210", "place": "4.6 Å into the amorphous Al₂O₃ from interface 1", "bonds_angstrom": {"Al138": 1.754, "Al150": 1.884, "Al133": 1.915, "Al148": 2.046}, "iao_charge": -0.86, "O 1s shift, eV": {"HSE06": 1.32, "r²SCAN": 1.39, "PBEsol": 1.34}, "parts_of_PBEsol's_shift_eV": {"initial_state": -0.14, "final_state": 1.48}}, {"atom": "O165", "place": "5.4 Å into the amorphous Al₂O₃ from interface 2", "bonds_angstrom": {"Al155": 1.783, "Al148": 2.006, "Al133": 2.046, "Al150": 2.113}, "iao_charge": -0.86, "O 1s shift, eV": {"HSE06": 0.87, "r²SCAN": 0.95, "PBEsol": 0.92}, "parts_of_PBEsol's_shift_eV": {"initial_state": -0.29, "final_state": 1.21}}, {"atom": "O175", "place": "2.0 Å into the amorphous Al₂O₃ from interface 2", "bonds_angstrom": {"Al142": 1.779, "Al157": 1.815, "Al139": 1.921}, "bond_angles_degrees": [114, 121, 122], "iao_charge": -0.89, "O 1s shift, eV": {"HSE06": 0.86, "r²SCAN": 0.93, "PBEsol": 0.87}, "parts_of_PBEsol's_shift_eV": {"initial_state": -0.39, "final_state": 1.26}}, {"atom": "O167", "place": "1.1 Å into the amorphous Al₂O₃ from interface 2", "bonds_angstrom": {"Al149": 1.843, "Al123": 1.88, "Al139": 2.141, "In7": 2.323}, "iao_charge": -0.85, "O 1s shift, eV": {"HSE06": 0.48, "r²SCAN": 0.53, "PBEsol": 0.5}, "parts_of_PBEsol's_shift_eV": {"initial_state": -0.35, "final_state": 0.85}}], "agreement_of_the_functionals_on_those_shifts": {"margin": 0.1, "all methods": {"on_each_atom's_sign": {"agree": 9, "disagree": 0, "too_close_to_tell": 4}, "on_each_pair's_order": {"agree": 70, "disagree": 0, "too_close_to_tell": 8}}, "r²SCAN against HSE06": {"on_each_atom's_sign": {"agree": 9, "disagree": 0, "too_close_to_tell": 4}, "on_each_pair's_order": {"agree": 70, "disagree": 0, "too_close_to_tell": 8}, "mean_difference": 0.0415, "mean_absolute_difference_as_percent_of_the_mean_size": 7.8, "mean_absolute_difference_in_changes_between_atoms_as_percent_of_their_mean_size": 5.5}, "PBEsol against HSE06": {"on_each_atom's_sign": {"agree": 9, "disagree": 0, "too_close_to_tell": 4}, "on_each_pair's_order": {"agree": 70, "disagree": 0, "too_close_to_tell": 8}, "mean_difference": 0.0131, "mean_absolute_difference_as_percent_of_the_mean_size": 3.6, "mean_absolute_difference_in_changes_between_atoms_as_percent_of_their_mean_size": 3.9}}, "PBEsol's initial-state shifts of all the O atoms, with no hole": [{"layer": "bixbyite In₂O₃", "bonded_to": "two In and one Al", "atoms": 11, "mean_eV": -0.63, "range_eV": [-0.94, -0.19]}, {"layer": "bixbyite In₂O₃", "bonded_to": "four In", "atoms": 60, "mean_eV": 0.01, "range_eV": [-0.31, 0.4]}, {"layer": "amorphous Al₂O₃", "bonded_to": "three Al", "atoms": 48, "mean_eV": -0.4, "range_eV": [-1.5, 0.46]}, {"layer": "amorphous Al₂O₃", "bonded_to": "four Al", "atoms": 5, "mean_eV": -0.12, "range_eV": [-0.53, 0.76]}, {"layer": "amorphous Al₂O₃", "bonded_to": "three Al and one In", "atoms": 1, "mean_eV": -0.35}, {"layer": "amorphous Al₂O₃", "bonded_to": "two Al and one In", "atoms": 3, "mean_eV": -0.7, "range_eV": [-0.83, -0.57]}, {"layer": "amorphous Al₂O₃", "bonded_to": "two Al and two In", "atoms": 10, "mean_eV": 0.1, "range_eV": [-0.39, 0.51]}], "median minutes for one hole on 32 CPUs, with each functional starting from the last one's orbitals": {"PBEsol": 2.5, "r²SCAN": 3.2, "HSE06": 18.2}, "run_times": ["single points of the ground state in VASP, in PBEsol, then r²SCAN, then HSE06 (230 atoms): 2,770 s on 32 vCPUs (AMD EPYC).", "single points with a core hole in VASP, in PBEsol, then r²SCAN, then HSE06, 13 runs (230 atoms): 1,006 to 2,596 s each on 32 vCPUs (AMD EPYC, Intel Xeon)."]}